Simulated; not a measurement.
{"formula": "Ac2OsO6", "space_group": "P2_1/c", "property": "electric field gradients and quadrupole couplings", "method": {"name": "r²SCAN", "program": "dft", "known_error": "These runs use the DFT code's usual PAW data, as the ground state did."}, "notes": ["The gradients are for atoms at rest. Vzz is the tensor's principal value of largest size. A coupling is the size of eQVzz/h, for the isotope's tabulated quadrupole moment Q (Stone, IAEA, INDC(NDS)-0833, 2021). A site's number counts its element's sites in the structure's order.", "Spin–orbit coupling is left out, which can move the gradients at and beside Os. In our tests it moved some heavy elements' by next to nothing, and Bi's in Bi₂Se₃ by over half.", "We haven't compared a gradient at Ac and Os with measurement, so the known error doesn't cover it.", "The gradients are those of the magnetic state, whose order, uneven filling of the orbitals or slight distortion can give a site a gradient or an asymmetry that the structure's symmetry forbids. Where it makes a site's atoms differ, the largest is given. An NQR line leaves out the hyperfine field of that order, which would split it.", "The gradient at Os depends on how its open d shell is filled, which spin–orbit coupling, left out here, can change. In our tests on four salts of Fe with nearly degenerate d orbitals, the splittings were mostly 1.6 to 3 times too large.", "The remaining notes are on the crystal's structure and ground state.", "The magnetic orders were compared without spin–orbit coupling, which is strong on Os, and can change which is lowest.", "r²SCAN can choose the wrong magnetic order, or give one to a crystal that really has none."], "caution": "Some of these results are doubtful; see the notes after them.", "structure": {"cell": {"a": 5.666, "b": 6.532, "c": 9.118, "beta": 122}, "sites": [["Ac", "4e", 0.2865, 0.0909, 0.7469], ["Os", "2a", 0, 0, 0], ["O", "4e", 0.1165, 0.0449, 0.234], ["O", "4e", 0.1886, 0.7416, 0.0603], ["O", "4e", 0.3385, 0.1452, 0.0457]], "relaxed_in": "r²SCAN", "starting_structure": "a calculated one from the Alexandria database"}, "values": {"sites": {"Ac": {"Vzz_1e21_V_per_m2": -21.8, "asymmetry": 0.29}, "Os": {"Vzz_1e21_V_per_m2": -14.5, "asymmetry": 0.89, "Vzz_axis": "towards a neighbouring O", "isotope": "189Os", "quadrupole_coupling_size_MHz": 302, "highest_NQR_line_MHz": 170}, "O1": {"Vzz_1e21_V_per_m2": -3.28, "asymmetry": 0.59, "isotope": "17O", "quadrupole_coupling_size_MHz": 2.03, "highest_NQR_line_MHz": 0.574}, "O2": {"Vzz_1e21_V_per_m2": 3.9, "asymmetry": 0.94, "isotope": "17O", "quadrupole_coupling_size_MHz": 2.42, "highest_NQR_line_MHz": 0.645}, "O3": {"Vzz_1e21_V_per_m2": 6.3, "asymmetry": 0.35, "isotope": "17O", "quadrupole_coupling_size_MHz": 3.9, "highest_NQR_line_MHz": 1.14}}}, "ground_state": {"method": "r²SCAN", "program": "dft", "energy_above_hull_meV_per_atom": 6, "magnetic_order": "antiferromagnetic"}, "notes_on_the_results": {"notes": ["By Löwdin's projections in the DFT code, Os's d orbitals hold 5.61 electrons, and dxy + dx²−y² − (dxz + dyz)/2 − dz² is −0.39, with z along the axis of Vzz. These counts move charge from anions to cations, so they compare only between sites with like neighbours, and to about 0.03 electron. A positive imbalance makes Vzz more positive, but uneven p orbitals, which aren't counted, often outweigh it.", "Where the asymmetry is near 1, Vzz's sign and axis say little.", "The remaining notes are on the crystal's structure and ground state.", "Without a U, the gap in r²SCAN of a compound with moments on an open d shell can be several times too narrow."]}, "run_times": {"this_property": ["r²SCAN single point with electric field gradients (18 atoms, 126 k-points, spin-polarised): 2.7 min on 4 vCPUs (Intel Xeon).", "r²SCAN single point (18 atoms, 126 k-points, spin-polarised): 50 s on 16 vCPUs (AMD EPYC).", "Together these used 24 vCPU-minutes."]}}